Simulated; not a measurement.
{"formula": "SrY2S4", "space_group": "I-42d", "property": "spin–orbit splittings at the band edges", "method": {"name": "r²SCAN with spin–orbit coupling", "program": "dft", "known_error": "In our tests on 11 semiconductors with no atom heavier than tellurium, r²SCAN's split-off energies were typically 5% under the measured ones (in Carrier and Wei, arXiv:cond-mat/0403409), while its gaps are usually too narrow, and its spin splittings have had only one test against measurement (Sakano et al., arXiv:1205.3005)."}, "notes": ["The bands, and so the gap, were made self-consistent with spin–orbit coupling, with no atom moved.", "The remaining notes are on the crystal's structure and ground state.", "The gap in r²SCAN is typically 20 to 30% too narrow, by our tests."], "caution": "The crystal's structure or ground state is in some doubt; see the notes after the results.", "structure": {"cell": {"a": 8.539, "c": 8.522}, "sites": [["Sr", "4a", 0, 0, 0], ["Y", "8d", 0.3848, 0.25, 0.125], ["S", "16e", 0.0709, 0.1744, 0.3162]], "relaxed_in": "r²SCAN", "starting_structure": "a calculated one from the Alexandria database"}, "values": {"r²SCAN_gap_without_the_coupling_eV": 2.6, "r²SCAN_gap_with_the_coupling_eV": 2.56, "valence_top_at": "Γ", "conduction_bottom_at": "Γ", "valence_spin_splitting_meV": 0, "valence_spin_splitting_coefficient_α_eV_Å": "under 0.05", "conduction_spin_splitting_meV": 0, "conduction_spin_splitting_coefficient_α_eV_Å": "under 0.05"}, "measured": ["Measured on SrY2S4 (orthorhombic, Pnma): band gap 3.1 eV."], "ground_state": {"method": "r²SCAN", "program": "dft", "energy_above_hull_meV_per_atom": 80, "magnetic_order": "none"}, "notes_on_the_results": {"notes": ["Without the coupling, neither edge is a threefold level that lies clear of the other bands, so no split-off energy is given.", "Spins at the valence edge: the band's two branches lie within 1 meV of each other. Near Γ they have no splitting that is linear in k, or one with a coefficient under 0.05 eV Å.", "Spins at the conduction edge: the band's two branches lie within 1 meV of each other. Near Γ they have no splitting that is linear in k, or one with a coefficient under 0.05 eV Å. The fit gives about 0.023, which is too small to be resolved here.", "The remaining notes are on the crystal's structure and ground state.", "The crystal lies 80 meV per atom above another structure of this formula, one from the Materials Project in space group Pnma."]}, "run_times": {"this_property": ["r²SCAN+SOC single point with band energies (14 atoms, 3×3×3 k-mesh, with a search for the band edges over many further k-points): 17 s on 16 vCPUs (AMD EPYC)."]}}